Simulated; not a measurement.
{"formula": "Ba2NbO3N", "space_group": "Immm", "property": "spin–orbit splittings at the band edges", "method": {"name": "r²SCAN with spin–orbit coupling", "program": "dft", "known_error": "In our tests on 11 semiconductors with no atom heavier than tellurium, r²SCAN's split-off energies were typically 5% under the measured ones (in Carrier and Wei, arXiv:cond-mat/0403409), while its gaps are usually too narrow, and its spin splittings have had only one test against measurement (Sakano et al., arXiv:1205.3005)."}, "notes": ["The bands, and so the gap, were made self-consistent with spin–orbit coupling, with no atom moved.", "The crystal has an inversion, which with time reversal keeps every level twofold, so no band's spins are split."], "caution": "The crystal's structure or ground state is in some doubt; see the notes after the results.", "values": {"r²SCAN_gap_without_the_coupling_eV": 0.57, "r²SCAN_gap_with_the_coupling_eV": 0.57, "valence_top_at": "Γ", "conduction_bottom_at": "Γ", "valence_spin_splitting_meV": 0, "valence_spin_splitting_coefficient_α_eV_Å": 0, "conduction_spin_splitting_meV": 0, "conduction_spin_splitting_coefficient_α_eV_Å": 0}, "structure": {"cell": {"a": 4.102, "b": 4.116, "c": 13.481}, "sites": [["Ba", "4i", 0, 0, 0.3546], ["Nb", "2a", 0, 0, 0], ["O", "2b", 0, 0.5, 0.5], ["O", "4i", 0, 0, 0.1511], ["N", "2d", 0.5, 0, 0.5]], "relaxed_in": "r²SCAN", "starting_structure": "a calculated one from the Alexandria database"}, "ground_state": {"method": "r²SCAN", "program": "dft", "energy_above_hull_meV_per_atom": 44, "magnetic_order": "none"}, "notes_on_the_results": {"notes": ["Without the coupling, neither edge is a threefold level that lies clear of the other bands, so no split-off energy is given.", "The remaining notes are on the crystal's structure and ground state.", "The crystal lies 44 meV per atom above another structure of this formula, one from OQMD in space group Cmcm.", "At its size, the gap in r²SCAN is typically 20 to 40% too narrow, by our tests, and can be under half the real one."]}, "run_times": {"this_property": ["r²SCAN+SOC single point with band energies (7 atoms, 147 k-points, with a search for the band edges over many further k-points): 13 s on 16 vCPUs (AMD EPYC)."]}}